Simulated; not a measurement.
{"formula": "SrMg2N2", "space_group": "P-3m1", "property": "large polarons", "method": {"name": "r²SCAN, by Fröhlich's model and Feynman's solution of it, from the band masses, the Born charges and the vibrations at Γ", "program": "dft", "known_error": "In our tests on six simple semiconductors and halides, the electrons' coupling lay within 20% of the value that follows from measurements in five (listed by Devreese, arXiv:cond-mat/0004497) and was half of it in CuCl (whose measured phonon we took from memory), and holes, edges of d or f bands and compounds of Pb, Bi or Po weren't tested."}, "notes": ["Masses are in electron masses, at the polar phonons' energy from each band edge, and α is the Fröhlich coupling. The model leaves out short-range forces, which can trap a carrier whatever its α.", "The remaining notes are on the crystal's structure and ground state.", "The gap in r²SCAN is typically 20 to 30% too narrow, by our tests."], "values": {"electron_frohlich_coupling": null, "electron_polaron_binding_meV": null, "electron_polaron_mass_m_e": null, "hole_frohlich_coupling": 2.43, "hole_polaron_binding_meV": 148, "hole_polaron_mass_m_e": null, "mean_longitudinal_polar_phonon_meV": 59}, "structure": {"cell": {"a": 3.612, "c": 6.346}, "sites": [["Sr", "1a", 0, 0, 0], ["Mg", "2d", "1/3", "2/3", 0.3694], ["N", "2d", "1/3", "2/3", 0.7195]], "relaxed_in": "r²SCAN", "starting_structure": "a calculated one from the Materials Project"}, "ground_state": {"method": "r²SCAN", "program": "dft", "energy_above_hull_meV_per_atom": 0, "magnetic_order": "none"}, "notes_on_the_results": {"notes": ["ε∞ is 5.35 and ε₀ is 15.9, and 1/ε∞ − 1/ε₀, as a mean over directions, is 0.124. The longitudinal polar modes that screen most lie between 29 and 75 meV.", "Electrons, at Γ: the conductivity mass is 0.24, and α uses ⟨√m⟩² = 0.23. Summed over the polar modes, α is 0.93, and with a mean phonon of 59 meV the length √(ħ/2mω) is 16.6 Å. The polaron is bound by 55.7 meV, and its mass is 0.28. None of these numbers for the electrons counts as a value, since in r²SCAN another valley at M, or a flat stretch of the band, lies within 0.05 eV of their edge, and the model leaves that out.", "Holes, at Γ: the conductivity mass is 1.4, and α uses ⟨√m⟩² = 1.6, over 3 bands. Summed over the polar modes, α is 2.43, and with a mean phonon of 59 meV the length √(ħ/2mω) is 6.4 Å. The polaron is bound by 148 meV, and its mass is 2.3. The bands' mixing, which is left out, would make the polaron heavier. By direction and band, the masses run from about 0.22 to 6.3 or more, so one mass stands for them only roughly. The band is no ellipsoid, and by a rough estimate its warping could change the polaron's mass by over a fifth. So the polaron's mass counts as no value. By another interpolation of the bands, summed over the whole zone with any other valleys, the conductivity mass is about 1.3 instead.", "Each band within 0.12 eV of an edge is calculated out to 0.4 Å⁻¹ from it, and interpolated smoothly between the calculated directions. The conductivity mass is from the carriers' mean squared speed in those bands, by Boltzmann's weights. Their kT is set to two fifths of the phonons' energy, so that a parabolic band's current would be carried at that energy.", "For the coupling and the range of masses, a band is taken as a parabola in each direction, which understates α and the polaron's mass where it flattens further out. Where it doesn't reach the phonons' energy, the parabola is fitted where it comes nearest to that, and is rough. In the coupling, a split-off band counts by its Boltzmann factor at 300 K, or is left out if it's over 0.04 eV away and flat in some direction. A polaron's mass is the conductivity mass times the factor that Feynman's whole solution gives for the ellipsoid that best fits its band."]}, "run_times": {"this_property": ["r²SCAN DFPT Γ-point phonons, permittivity and Born charges with their ground state (5 atoms, 243 k-points, 243-point k-mesh for the density and further k-points of its own for the field's response): 26 s on 4 vCPUs (AMD EPYC).", "r²SCAN single point with band energies, 5 runs (5 atoms, 196 k-points): from 4 s (bands at 6 k-points) to 5 s (bands at 12 k-points) on 4 vCPUs (AMD EPYC), summing to 24 s.", "Together these used 3.3 vCPU-minutes."]}}